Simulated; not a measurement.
{"formula": "Li8SnO6", "space_group": "R-3", "property": "electronic permittivity and Born charges", "method": {"name": "HSE06 perturbation theory, with the ions held, on the structure from r²SCAN", "program": "dft", "known_error": "In our tests of HSE06 on 19 crystals without moments, the electronic permittivity was typically 2% from the measured one, and at worst 35% too low."}, "notes": ["The indices and the reflectance, at normal incidence, hold well below the gap and above the vibrations, and the polarisability is by Clausius and Mossotti's relation. A single permittivity is a mean over directions, and the single index and the reflectance follow from the mean electronic permittivity. The principal indices are listed lowest first, and the birefringence is their spread.", "Tensors have x along a and y in the plane of a and b, and a Born tensor is that of the atom at its site's listed position, with a row for each direction of the field. An element's sites are numbered in the structure's order.", "The structure's stability wasn't tested in HSE06.", "The values leave out spin–orbit coupling.", "The remaining notes are on the crystal's structure and ground state.", "The gap in r²SCAN is typically 20 to 30% too narrow, by our tests."], "values": {"electronic_permittivity": 3.0, "refractive_index": 1.73, "principal_refractive_indices": [1.726, 1.726, 1.744], "birefringence": 0.017, "reflectance_below_the_gap": 0.072, "electronic_polarisability_Å3_per_formula_unit": 12.4, "electronic_permittivity_tensor": [[2.98, 0, 0], [0, 2.98, 0], [0, 0, 3.04]], "born_charges_e": [{"site": "Li1", "mean": 1.06, "tensor": [[1.15, 0.01, 0], [-0.01, 1.15, 0], [0, 0, 0.87]]}, {"site": "Li2", "mean": 0.97, "tensor": [[0.86, -0.12, -0.1], [-0.1, 1.0, 0.02], [-0.03, -0.01, 1.06]]}, {"site": "Sn", "mean": 3.69, "tensor": [[3.7, 0.02, 0], [-0.02, 3.7, 0], [0, 0, 3.66]]}, {"site": "O", "mean": -1.94, "tensor": [[-1.81, 0.17, -0.18], [0.17, -2.06, 0.26], [-0.14, 0.26, -1.96]]}]}, "structure": {"cell": {"a": 5.44, "c": 15.24}, "sites": [["Li", "6c", 0, 0, 0.3449], ["Li", "18f", -0.0195, 0.3552, 0.1205], ["Sn", "3a", 0, 0, 0], ["O", "18f", -0.0125, 0.3039, 0.9188]], "relaxed_in": "r²SCAN", "starting_structure": "a measured one from the Crystallography Open Database"}, "ground_state": {"method": "r²SCAN", "program": "dft", "energy_above_hull_meV_per_atom": 0, "magnetic_order": "none"}, "run_times": {"this_property": ["HSE06 single point (15 atoms, 25 k-points): 10 s on 16 vCPUs (Intel Xeon).", "HSE06 DFPT permittivity and Born charges with their ground state (15 atoms, 25 k-points, further k-points of its own for the field's response): 27 s on 16 vCPUs (Intel Xeon).", "Together these used 9.9 vCPU-minutes."]}}